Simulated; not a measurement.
{"formula": "WMo4", "space_group": "I4/m", "property": "electric field gradients and quadrupole couplings", "method": {"name": "r²SCAN", "program": "dft", "known_error": "In our tests on 74 crystals, 83 quadrupole couplings of various elements lay typically 10% from the measured ones, and within 25% four times in five, though small ones can be far off."}, "notes": ["The gradients are for atoms at rest. Vzz is the tensor's principal value of largest size. A coupling is the size of eQVzz/h, for the isotope's tabulated quadrupole moment Q (Stone, IAEA, INDC(NDS)-0833, 2021).", "Spin–orbit coupling is left out, which can move the gradients at and beside W. In our tests it moved some heavy elements' by next to nothing, and Bi's in Bi₂Se₃ by over half.", "We haven't compared a gradient at W with measurement, so the known error doesn't cover it."], "caution": "Some of these results are doubtful; see the notes after them.", "values": {"sites": {"W": {"Vzz_1e21_V_per_m2": 0.5, "asymmetry": 0.0}, "Mo": {"Vzz_1e21_V_per_m2": 0.81, "asymmetry": 0.83, "Vzz_axis": "at right angles to c", "isotope": "95Mo", "quadrupole_coupling_size_MHz": 0.43, "highest_NQR_line_MHz": 0.117}}}, "structure": {"cell": {"a": 7.055, "c": 3.152}, "sites": [["W", "2a", 0, 0, 0], ["Mo", "8h", 0.1999, 0.3996, 0]], "relaxed_in": "r²SCAN", "starting_structure": "a calculated one from the Alexandria database"}, "ground_state": {"method": "r²SCAN", "program": "dft", "energy_above_hull_meV_per_atom": 4, "magnetic_order": "none"}, "notes_on_the_results": {"notes": ["By Löwdin's projections, Mo's d orbitals hold 5.25 electrons, and dxy + dx²−y² − (dxz + dyz)/2 − dz² is +0.02, with z along the axis of Vzz. These counts move charge from anions to cations, so they compare only between sites with like neighbours, and to about 0.03 electron. A positive imbalance makes Vzz more positive, but uneven p orbitals, which aren't counted, often outweigh it.", "At W, a coarser mesh of k-points may change the gradient by up to a quarter, or by 0.04 × 10²¹ V/m² where it is small.", "Where the asymmetry is near 1, Vzz's sign and axis say little."]}, "run_times": {"this_property": ["r²SCAN single point with electric field gradients (5 atoms, 5,184 k-points): 16 s on 16 vCPUs (Intel Xeon).", "r²SCAN single point with electric field gradients (5 atoms, 2,560 k-points): 37 s on 4 vCPUs (Intel Xeon).", "r²SCAN single point (5 atoms, 1,029 k-points): 26 s on 4 vCPUs (Intel Xeon).", "Together these used 8.5 vCPU-minutes."]}}